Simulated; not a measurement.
{"formula": "Sr6CaSn(BO3)6", "space_group": "R-3", "property": "large polarons", "method": {"name": "r²SCAN, by Fröhlich's model and Feynman's solution of it, from the band masses, the Born charges and the vibrations at Γ", "program": "dft", "known_error": "In our tests on six simple semiconductors and halides, the electrons' coupling lay within 20% of the value that follows from measurements in five (listed by Devreese, arXiv:cond-mat/0004497) and was half of it in CuCl (whose measured phonon we took from memory), and holes, edges of d or f bands and compounds of Pb, Bi or Po weren't tested."}, "notes": ["Spin–orbit coupling is left out. Where an edge is made of the levels of Sn, other than s levels, it can change that carrier's mass severalfold, and the other values change with the mass.", "Masses are in electron masses, at the polar phonons' energy from each band edge, and α is the Fröhlich coupling. The model leaves out short-range forces, which can trap a carrier whatever its α.", "Here k is in the reciprocal vectors of the cell that is given.", "The remaining notes are on the crystal's structure and ground state.", "The gap in r²SCAN is typically 20 to 30% too narrow, by our tests."], "caution": "Some of these results are doubtful; see the notes after them.", "values": {"electron_frohlich_coupling": 3.41, "electron_polaron_binding_meV": 183, "electron_polaron_mass_m_e": 1.5, "hole_frohlich_coupling": 15.1, "hole_polaron_binding_meV": null, "hole_polaron_mass_m_e": null, "mean_longitudinal_polar_phonon_meV": 51}, "structure": {"cell": {"a": 12.309, "c": 9.203}, "sites": [["Sr", "18f", 0.034, 0.466, 0.3078], ["Ca", "3a", 0, 0, 0], ["Sn", "3b", 0, 0, 0.5], ["B", "18f", 0.0575, 0.1929, 0.2402], ["O", "18f", 0.0091, 0.2636, 0.188], ["O", "18f", 0.031, 0.8675, 0.1598], ["O", "18f", 0.0362, 0.1587, 0.388]], "relaxed_in": "r²SCAN", "starting_structure": "a calculated one from the Materials Cloud three-dimensional crystals database, as copied in the data set Massive Atomic Diversity"}, "ground_state": {"method": "r²SCAN", "program": "dft", "energy_above_hull_meV_per_atom": 0, "magnetic_order": "none"}, "notes_on_the_results": {"notes": ["ε∞ is 3.01 and ε₀ is 10.7, and 1/ε∞ − 1/ε₀, as a mean over directions, is 0.239. The longitudinal polar modes that screen most lie between 23 and 168 meV. One mean stands for them only roughly.", "Electrons, at Γ: the conductivity mass is 0.70, and α uses ⟨√m⟩² = 0.68. Summed over the polar modes, α is 3.41, and with a mean phonon of 51 meV the length √(ħ/2mω) is 10.5 Å. The polaron is bound by 183 meV, and its mass is 1.5.", "Holes, at a point near k = (0.44, 0.22, 0.33): the conductivity mass is 20, and α uses ⟨√m⟩² = 13. Summed over the polar modes, α is 15.15, and with a mean phonon of 51 meV the length √(ħ/2mω) is 2.4 Å. The polaron is bound by 1400 meV, and its mass is 18000. By direction and band, the masses run from about 6.0 to 26 or more, so one mass stands for them only roughly. The polaron's binding and mass count as no value, since so strongly coupled a carrier may well trap itself and hop, which a large polaron's model doesn't describe.", "Each band within 0.12 eV of an edge is calculated out to 0.4 Å⁻¹ from it, and interpolated smoothly between the calculated directions. The conductivity mass is from the carriers' mean squared speed in those bands, by Boltzmann's weights. Their kT is set to two fifths of the phonons' energy, so that a parabolic band's current would be carried at that energy.", "For the coupling and the range of masses, a band is taken as a parabola in each direction, which understates α and the polaron's mass where it flattens further out. Where it doesn't reach the phonons' energy, the parabola is fitted where it comes nearest to that, and is rough. In the coupling, a split-off band counts by its Boltzmann factor at 300 K, or is left out if it's over 0.04 eV away and flat in some direction. A polaron's mass is the conductivity mass times the factor that Feynman's whole solution gives for the ellipsoid that best fits its band."]}, "run_times": {"this_property": ["r²SCAN DFPT Γ-point phonons, permittivity and Born charges with their ground state (32 atoms, 3×3×3 k-mesh, further k-points of its own for the field's response): 58 s on 16 vCPUs (AMD EPYC).", "r²SCAN single point with band energies, 2 runs (32 atoms, 3×3×3 k-mesh): 16 s (bands at 77 k-points) and 44 s (bands at 393 k-points) on 16 vCPUs (AMD EPYC).", "r²SCAN single point with band energies (32 atoms, 3×3×3 k-mesh, bands at 1 k-point): 12 s on 4 vCPUs (AMD EPYC).", "Together these used 32 vCPU-minutes."]}}